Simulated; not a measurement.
{"formula": "Sr2Zn2As3", "space_group": "C2/m", "property": "phonon spectrum", "method": {"name": "harmonic phonons by finite displacements in r²SCAN", "program": "The DFT code for the forces and phonopy 4.13 for the interpolation, with our own scripts for the force constants and sums", "known_error": "In our tests of r²SCAN on insulators without moments, the highest optical frequency at Γ, without any longitudinal shift, was typically 1.3% from the measured one (91 crystals) and the entropy at 298 K 1.2% (62), with nine in ten within about 6 and 4%, but one soft polar mode was 30% too low."}, "notes": ["The force constants are from frozen waves at 14 distinct wavevectors, on a superlattice that is at least 17 Å across.", "The LO–TO splitting is from Born charges and ε∞ found by perturbation theory with r²SCAN.", "The sums over the modes are given whether or not the crystal survives to each temperature, and leave out anharmonicity and thermal expansion.", "An instability between the calculated wavevectors could be missed, as could a weak one to a uniform strain.", "The Debye temperature is that of a Debye spectrum with the same mean frequency, and can lie far from the usual one, which rests on the sound waves.", "The dispersion's lines are in the reciprocal axes of the conventional cell, and run from Γ up to the wave that doubles the primitive cell. A point with * is interpolated, which is least sure for the lowest branches, and can make a real mode imaginary. At ζ = 0 the longitudinal modes have their shift for that direction.", "Wavevectors q are in the reciprocal axes of the conventional cell."], "caution": "The crystal's structure or ground state is in some doubt; see the notes after the results.", "values": {"has_imaginary_modes": false, "highest_frequency_cm-1": 241, "optical_frequencies_at_gamma_cm-1": [63, 63, 65, 72, 81, 83, 84, 88, 92, 96, 102, 102, 103, 106, 108, 119, 119, 122, 124, 131, 132, 133, 143, 146, 152, 154, 159, 170, 172, 173, 180, 187, 190, 190, 193, 200, 208, 211, 241], "frequencies_at_zone_boundary_cm-1": {"q = (0, 0, 1/2)": [39, 41, 46, 49, 66, 71, 71, 74, 78, 79, 84, 85, 92, 93, 97, 104, 108, 110, 114, 117, 123, 125, 131, 133, 145, 148, 155, 156, 162, 167, 171, 172, 173, 180, 188, 190, 190, 197, 199, 206, 220, 239], "q = (1, 0, 1/2)": [43, 46, 50, 52, 63, 72, 74, 76, 76, 86, 87, 90, 90, 98, 102, 103, 104, 112, 112, 116, 120, 123, 128, 133, 137, 141, 149, 156, 162, 170, 171, 173, 173, 183, 184, 190, 190, 201, 205, 213, 216, 241], "q = (1, 0, 0)": [50, 54, 55, 57, 62, 63, 65, 71, 81, 84, 85, 87, 89, 103, 106, 109, 112, 115, 115, 117, 121, 123, 124, 130, 131, 140, 146, 153, 156, 170, 171, 172, 180, 182, 185, 190, 190, 202, 203, 211, 216, 239], "q = (1/2, 1/2, 1/2)": [62, 71, 74, 77, 78, 86, 92, 92, 97, 98, 99, 101, 102, 108, 110, 110, 113, 117, 117, 124, 125, 131, 142, 143, 146, 148, 149, 153, 156, 168, 169, 173, 176, 186, 189, 191, 192, 195, 198, 200, 200, 234], "q = (1/2, 1/2, 0)": [65, 70, 73, 76, 77, 85, 93, 94, 95, 95, 99, 102, 105, 105, 107, 112, 114, 120, 121, 122, 124, 133, 139, 142, 145, 147, 149, 153, 156, 168, 170, 174, 175, 184, 188, 191, 192, 195, 198, 201, 202, 234]}, "dispersion_cm-1": {"(ζ, 0, 0)": {"ζ = 0": [0, 0, 0, 63, 63, 65, 73, 81, 83, 84, 88, 92, 96, 102, 102, 104, 106, 108, 119, 119, 124, 130, 131, 133, 133, 144, 146, 154, 159, 170, 170, 172, 173, 182, 187, 190, 190, 200, 202, 208, 216, 241], "ζ = 1/2": [29, 33, 51, 60, 63, 64, 70, 71, 78, 83, 84, 91, 92, 104, 104, 106, 109, 113, 117, 118, 121, 123, 130, 132, 136, 146, 148, 153, 154, 170, 171, 173, 173, 182, 190, 190, 191, 196, 205, 210, 216, 240], "ζ = 1": [50, 54, 55, 57, 62, 63, 65, 71, 81, 84, 85, 87, 89, 103, 106, 109, 112, 115, 115, 117, 121, 123, 124, 130, 131, 140, 146, 153, 156, 170, 171, 172, 180, 182, 185, 190, 190, 202, 203, 211, 216, 239]}, "(0, ζ, 0)": {"ζ = 0": [0, 0, 0, 63, 63, 65, 72, 81, 83, 84, 88, 92, 96, 102, 102, 103, 106, 108, 119, 119, 122, 124, 131, 132, 137, 143, 146, 152, 154, 159, 172, 173, 180, 184, 187, 190, 193, 200, 208, 211, 211, 241], "ζ = 1/2": [64, 69, 72, 76, 81, 86, 88, 95, 95, 98, 98, 101, 104, 106, 111, 113, 115, 117, 120, 123, 125, 131, 142, 145, 146, 147, 148, 149, 157, 167, 172, 174, 174, 185, 187, 191, 192, 194, 199, 199, 203, 234], "ζ = 1": [50, 54, 55, 57, 62, 63, 65, 71, 81, 84, 85, 87, 89, 103, 106, 109, 112, 115, 115, 117, 121, 123, 124, 130, 131, 140, 146, 153, 156, 170, 171, 172, 180, 182, 185, 190, 190, 202, 203, 211, 216, 239]}, "(0, 0, ζ)": {"ζ = 0": [0, 0, 0, 63, 63, 65, 73, 81, 83, 84, 88, 92, 96, 102, 102, 103, 106, 108, 119, 119, 124, 127, 131, 132, 133, 146, 152, 154, 156, 170, 171, 172, 173, 180, 187, 190, 190, 195, 200, 208, 219, 241], "ζ = 1/4*": [23, 24, 37, 57, 59, 66, 75, 77, 80, 83, 88, 93, 93, 96, 100, 102, 111, 111, 112, 117, 120, 126, 131, 132, 140, 147, 154, 155, 160, 168, 170, 172, 173, 180, 187, 190, 190, 196, 200, 207, 220, 240], "ζ = 1/2": [39, 41, 46, 49, 66, 71, 71, 74, 78, 79, 84, 85, 92, 93, 97, 104, 108, 110, 114, 117, 123, 125, 131, 133, 145, 148, 155, 156, 162, 167, 171, 172, 173, 180, 188, 190, 190, 197, 199, 206, 220, 239]}}, "density_of_states": {"bin_width_cm-1": 20, "percent_of_modes": [0, 1, 3, 10, 15, 17, 11, 12, 9, 12, 7, 2, 0]}, "mean_frequency_cm-1": 132, "mean_frequency_by_element_cm-1": {"Sr": 114, "Zn": 127, "As": 148}, "debye_temperature_of_the_mean_frequency_K": 254, "widest_gap_cm-1": 12, "branch_groups": [{"branches": 41, "range_cm-1": [0, 222], "kinetic_energy_percent": {"As": 42, "Zn": 29, "Sr": 29}}, {"branches": 1, "range_cm-1": [234, 241], "kinetic_energy_percent": {"As": 97}}], "zero_point_energy_meV_per_atom": 24.6, "vibrational_free_energy_meV_per_atom": {"50 K": 24, "100 K": 19, "200 K": -4, "298 K": -39, "600 K": -189, "1000 K": -447}, "vibrational_entropy_J_per_K_mol_atoms": {"50 K": 4.6, "100 K": 14.4, "200 K": 29.0, "298 K": 38.4, "600 K": 55.5, "1000 K": 68.2}, "isochoric_heat_capacity_J_per_K_mol_atoms": {"50 K": 9.6, "100 K": 18.4, "200 K": 23.0, "298 K": 24.0, "600 K": 24.7, "1000 K": 24.9}, "isochoric_specific_heat_at_298_K_J_per_g_K": 0.317, "mean_on_site_force_constant_N_per_m": {"Sr": 73, "Zn": 71, "As": 108}, "rms_displacement_along_one_axis_at_298_K_Å": {"Sr": 0.097, "Zn": 0.107, "As": 0.09}, "rms_displacement_along_one_axis_at_0_K_Å": {"Sr": 0.043, "Zn": 0.049, "As": 0.042}, "rms_displacement_by_axis_at_298_K_Å": {"Sr": {"a": 0.1, "b": 0.095, "c": 0.091}, "Zn": {"a": 0.11, "b": 0.104, "c": 0.107}, "As": {"a": 0.09, "b": 0.091, "c": 0.087}}}, "structure": {"cell": {"a": 16.28, "b": 4.28, "c": 11.967, "beta": 126.31}, "sites": [["Sr", "4i", 0.1069, 0, 0.4505], ["Sr", "4i", 0.2337, 0, 0.8369], ["Zn", "4i", 0.0879, 0, 0.1493], ["Zn", "4i", 0.4618, 0, 0.187], ["As", "4i", 0.109, 0, 0.9563], ["As", "4i", 0.3498, 0, 0.7059], ["As", "4i", 0.4252, 0, 0.3751]], "relaxed_in": "r²SCAN", "starting_structure": "a measured one from the Crystallography Open Database"}, "ground_state": {"method": "r²SCAN", "program": "dft", "energy_above_hull_meV_per_atom": 0, "magnetic_order": "none"}, "notes_on_the_results": {"notes": ["The optical frequencies at Γ are without the shift of the longitudinal modes, which takes none above the highest.", "The zone's boundary is listed only where a wave doubles the cell. The softest mode there has 42% of its kinetic energy on Zn, 37% on As and 22% on Sr, and moves the atoms mostly along a. Zn moves furthest.", "The remaining notes are on the crystal's structure and ground state.", "In r²SCAN, a gap as narrow as this crystal's is often half the real one, or less."]}, "run_times": {"this_property": ["r²SCAN single point, 97 runs: from 14 s (14 atoms, 192 k-points) to 3.6 min (28 atoms, 96 k-points) on 16 vCPUs (AMD EPYC), summing to 2.1 h.", "r²SCAN single point, 155 runs: from 51 s (28 atoms, 96 k-points) to 8.2 min (56 atoms, 48 k-points) on 16 vCPUs, summing to 8.0 h.", "r²SCAN DFPT permittivity and Born charges with their ground state (14 atoms, 120 k-points, further k-points of its own for the field's response): 4.2 min on 16 vCPUs (AMD EPYC).", "phonopy, phonon spectrum and thermal properties from given force constants (14 atoms): 7 s on 4 vCPUs (AMD EPYC).", "phonopy, phonon density of states from given force constants (14 atoms): 3 s on 4 vCPUs (AMD EPYC).", "phonopy, phonon dispersion from given force constants (14 atoms): 2 s on 4 vCPUs (Intel Xeon).", "Together these used 162 vCPU-hours."]}}